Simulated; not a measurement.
{"formula": "MgFeIr4Ga2", "space_group": "P4/mmm", "property": "plasma frequency and Fermi velocity", "method": {"name": "r²SCAN", "program": "The DFT code and BoltzTraP2 26.3.1", "known_error": "In our tests on 28 metals, its plasma frequencies missed the measured ones by 13% in the median and were mostly too high, most of all in the magnets Fe and FeSn, at 1.7 and 2.6 times the measured."}, "notes": ["BoltzTraP2 interpolated the bands from 180 irreducible k-points. The sums over the Fermi surface are at 300 K, without spin–orbit coupling. The plasma frequency is Drude's, unscreened. All electrons are taken to have one mean free path λ, which isn't calculated. Correlations that make electrons heavier are left out.", "These are the figures of the magnetic order that is given, and can change much with that order.", "The remaining notes are on the crystal's structure and ground state.", "r²SCAN can give a metal moments that are too large, or that the real one lacks, and can choose the wrong order."], "values": {"plasma_frequency_eV": 4.64, "rms_fermi_velocity_1e5_m_per_s": 8.39, "resistivity_times_mean_free_path_1e-16_ohm_m2": 20.2, "lowest_plasma_frequency_eV": 4.02, "highest_plasma_frequency_eV": 4.92, "resistivity_times_mean_free_path_along_best_axis_1e-16_ohm_m2": 18.2, "resistivity_times_mean_free_path_along_worst_axis_1e-16_ohm_m2": 26.1, "spin_polarisation_of_current_percent": 51}, "structure": {"cell": {"a": 4.276, "c": 6.046}, "sites": [["Mg", "1a", 0, 0, 0], ["Fe", "1d", 0.5, 0.5, 0.5], ["Ir", "4i", 0, 0.5, 0.257], ["Ga", "1b", 0, 0, 0.5], ["Ga", "1c", 0.5, 0.5, 0]], "relaxed_in": "r²SCAN", "starting_structure": "a calculated one from the Open Quantum Materials Database"}, "ground_state": {"method": "r²SCAN", "program": "dft", "energy_above_hull_meV_per_atom": 0, "magnetic_order": "ferromagnetic"}, "notes_on_the_results": {"notes": ["The plasma frequency is 4.92 eV in the ab plane and 4.02 along c, with a root mean square of 4.64.", "The resistivity times λ is 18.2 × 10⁻¹⁶ Ω m² in the ab plane and 26.1 along c, with a harmonic mean of 20.2.", "The mean plasma frequency is 4.04 eV for the majority spin and 2.28 eV for the minority spin, which add in squares. In these sums the two spins have 0.11 and 0.05 states per eV and atom, with root-mean-square velocities of 8.89 and 7.25 × 10⁵ m/s. With one relaxation time, the current's spin polarisation is 51%, in favour of the majority spin."]}, "run_times": {"this_property": ["r²SCAN single point with band energies, 3 runs (8 atoms, 768 k-points, spin-polarised): from 9 s (bands at 75 k-points) to 33 s (bands at 320 k-points) on 16 vCPUs (AMD EPYC), summing to 53 s.", "BoltzTraP2, band interpolation and Boltzmann transport, 2 runs (8 atoms, 10 bands): 20 s (75 irreducible k-points) and 23 s (180 irreducible k-points) on 4 vCPUs (AMD EPYC).", "Together these used 17 vCPU-minutes."]}}